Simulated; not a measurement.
{"formula": "ZrCoIrGa", "space_group": "F-43m", "property": "orbital make-up of the electronic states", "method": {"name": "r²SCAN, with Löwdin's projections of the states", "program": "our DFT code", "known_error": "In our tests on 61 crystals, our DFT code and VASP agreed within 0.05 eV on a centre and 1 point on a share nine times in ten, but another choice of orbitals often changes a share by 10 to 60% of itself, and typically moves a centre by 0.1 eV, or by 0.3 for an early metal's d and 0.7 for a metal's p."}, "notes": ["Our DFT code projects the states on free atoms' orbitals, made orthogonal by Löwdin's method, and our own script averages over energy, so counts and shares are approximate.", "A shell's centre is the mean energy of the middle 80% of its filled states, over all its element's atoms, and its marks are the means around their 10% and 90% points. Its count includes its share of the bonds, so a formally empty shell has one too.", "Energies are from the Fermi level, and states are counted down to −12 eV, or −17 for Zr 4d, Ga 4s and Ga 4p. A shell may have gaps between its marks, so its centre is a mean and needn't be a level. Weight in a distant band can pull a mark far out, and the centre too.", "Densities of states are of both spins, and are converged to about 5%, except beside narrow peaks and in dips. Those at the Fermi level are averaged over about 0.1 eV, so beside a steep edge they take in its tail.", "The rest of the states lies in shells that aren't named, such as most elements' outer s, or in no orbital, as between the atoms. Most metals' empty p shells aren't projected on, so their neighbours' counts and shares take in part of that weight.", "These states are calculated without spin–orbit coupling, which would split Ir 5d.", "The remaining notes are on the crystal's structure and ground state.", "r²SCAN puts the magnetic metals Cr, Fe and Co too low in energy beside many of their compounds, so one that has been made can seem unstable, most of all where that element is among its competing phases.", "r²SCAN can give a metal moments that are too large, or that the real one lacks, and can choose the wrong order."], "values": {"filled_shells": {"Zr 4d": {"electrons_per_atom": 3.1, "centre_eV": -3.07, "lower_mark_eV": -6.0, "upper_mark_eV": -0.9}, "Co 3d": {"electrons_per_atom": 7.8, "centre_eV": -2.15, "lower_mark_eV": -3.8, "upper_mark_eV": -1.0}, "Ir 5d": {"electrons_per_atom": 8.0, "centre_eV": -3.18, "lower_mark_eV": -4.9, "upper_mark_eV": -1.5}, "Ga 4s": {"electrons_per_atom": 1.2, "centre_eV": -7.54, "lower_mark_eV": -9.0, "upper_mark_eV": -2.6}, "Ga 4p": {"electrons_per_atom": 2.5, "centre_eV": -3.67, "lower_mark_eV": -5.8, "upper_mark_eV": -0.9}}, "states_at_the_fermi_level_per_eV_per_atom": 0.29, "mean_states_per_eV_per_atom_in_ranges_from_the_fermi_level": {"−1.5 to 0 eV": 0.78, "−0.3 to 0 eV": 0.26, "0 to 0.3 eV": 0.31, "0 to 1.5 eV": 0.39}, "shares_at_the_fermi_level_percent": {"Zr 4d": 25, "Co 3d": 23, "Ir 5d": 22, "Ga 4p": 19, "Ga 4s": 2, "the rest": 10}, "states_at_the_fermi_level_per_eV_per_atom_of_its_element": {"Zr 4d": 0.3, "Co 3d": 0.26, "Ir 5d": 0.25, "Ga 4s": 0.022, "Ga 4p": 0.22}}, "structure": {"cell": {"a": 6.229}, "sites": [["Zr", "4a", 0, 0, 0], ["Co", "4c", 0.25, 0.25, 0.25], ["Ir", "4d", 0.75, 0.75, 0.75], ["Ga", "4b", 0.5, 0.5, 0.5]], "relaxed_in": "r²SCAN", "starting_structure": "a calculated one from the Open Quantum Materials Database"}, "ground_state": {"method": "r²SCAN", "program": "our DFT code", "energy_above_hull_meV_per_atom": 35, "magnetic_order": "antiferromagnetic"}, "notes_on_the_results": {"notes": ["Within 1.5 eV of the Fermi level the density of states, per eV and atom and averaged over about 0.1 eV, is highest (1.65) at the lower end of that range. Within 1.5 eV of the Fermi level it is lowest (0.041) at +1.00 eV."]}, "run_times": {"this_property": ["Our DFT code, r²SCAN single point with density of states (8 atoms, 384 k-points, 2,475-point k-mesh for the density of states, spin-polarised): 19 s on 16 vCPUs (AMD EPYC)."]}}